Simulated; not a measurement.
{"formula": "SrAu4Te", "space_group": "F-43m", "property": "electric field gradients and quadrupole couplings", "method": {"name": "r²SCAN", "program": "dft", "known_error": "These runs use's own PAW data, which differ from the ground state's."}, "notes": ["The gradients are for atoms at rest. Vzz is the tensor's principal value of largest size. A coupling is the size of eQVzz/h, for the isotope's tabulated quadrupole moment Q (Stone, IAEA, INDC(NDS)-0833, 2021).", "Spin–orbit coupling is left out, which can move the gradients at and beside Au and Te. In our tests it moved some heavy elements' by next to nothing, and Bi's in Bi₂Se₃ by over half."], "caution": "The crystal's structure or ground state is in some doubt; see the notes after the results.", "structure": {"cell": {"a": 8.078}, "sites": [["Sr", "4a", 0, 0, 0], ["Au", "16e", 0.6251, 0.6251, 0.6251], ["Te", "4c", 0.25, 0.25, 0.25]], "relaxed_in": "r²SCAN", "starting_structure": "a calculated one from the Alexandria database"}, "values": {"sites": {"Sr": {"Vzz_1e21_V_per_m2": 0.0}, "Au": {"Vzz_1e21_V_per_m2": -27.6, "asymmetry": 0.0, "Vzz_axis": "along ⟨111⟩", "isotope": "197Au", "quadrupole_coupling_size_MHz": 365, "highest_NQR_line_MHz": 183}, "Te": {"Vzz_1e21_V_per_m2": 0.0}}}, "ground_state": {"method": "r²SCAN", "program": "dft", "energy_above_hull_meV_per_atom": 170, "magnetic_order": "none"}, "notes_on_the_results": {"notes": ["Among the atoms of Au, Vzz lies along 4 different directions.", "By Löwdin's projections in the DFT code, Au's d orbitals hold 9.74 electrons, and dxy + dx²−y² − (dxz + dyz)/2 − dz² is +0.03, with z along the axis of Vzz. These counts move charge from anions to cations, so they compare only between sites with like neighbours, and to about 0.03 electron. A positive imbalance makes Vzz more positive, but uneven p orbitals, which aren't counted, often outweigh it.", "The gradient at Au is less sure than the known error says. Those of linear gold(I) were 11 to 38% too small, and those of square-planar gold(III) up to 1.9 mm/s off, most of all where the measured one is near zero.", "The remaining notes are on the crystal's structure and ground state.", "The ground state's bands, in r²SCAN, touch or overlap only slightly, and that functional can close a real gap."]}, "run_times": {"this_property": ["r²SCAN single point with electric field gradients (6 atoms, 15×15×15 k-mesh): 35 s on 4 vCPUs (Intel Xeon).", "r²SCAN single point with electric field gradients on a coarser k-mesh as a check (6 atoms, 11×11×11 k-mesh): 26 s on 4 vCPUs (Intel Xeon).", "r²SCAN single point (6 atoms, 9×9×9 k-mesh): 13 s on 4 vCPUs (AMD EPYC).", "Together these used 4.9 vCPU-minutes."]}}